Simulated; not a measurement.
{"material": "amorphous Ti₀.₈Er₀.₂O₁.₆₃N₀.₁₈ on monolayer MoS₂", "family": "amorphous insulators on monolayer channels", "design": {"channel": "MoS2", "host": "Ti", "guest": "Er", "share": 0.2, "nitrogen": 0.1}, "what": "one cell of amorphous Ti₀.₈Er₀.₂O₁.₆₃N₀.₁₈", "formula": "Er7Ti30N7O60", "method": "Quenched from the melt with the learned potential PET-MAD, which also gave the vibrations, and relaxed with its cell in r²SCAN (our DFT code). The gap with vibrations is from one snapshot, so its difference from the gap at rest is noisy. A gap is at Γ. It passes over one filled level for every 20 anions, and up to as many empty ones that are spread over fewer than ten atoms. The number of empty levels that are passed over is 0 in r²SCAN, 0 in HSE06, and in dielectric-dependent PBE0 0 at rest and 2 in the snapshot. So those four gaps may not all end on the same level. With no empty level passed over in each, and the same filled ones, the gaps would be 2.93, 3.94, 4.37 and 4.21 eV. Our DFT code is version 0.2.0, and VASP is version 6.6.1, in our patched build r10. PET-MAD gives forces in two ways, as the gradient of its energy and by a quicker direct prediction, which needn't agree with it. This cell was quenched with the gradient, and the glasses in the method's own check against measurements with the direct forces. The optical permittivity is from r²SCAN in VASP.", "check_against_measurements": {"summary": "This method failed its check, against 20 barriers for holes by photoemission on MoS₂ and WS₂ of one or more layers. A change of insulator was 1.31 eV off (root mean square), where 0.5 was allowed and predicting no change gives 1.28. The values were 1.0 eV off, and the worst, one each of TiO₂ and ZnO, 2.5 eV. Three changes of channel on silica were 0.95 eV off, against 0.57. Six conduction edges by internal photoemission were from 0.4 eV too low to 1.4 eV too high. These figures are from before hydrogen was tethered to the anions in the melt. The channel's gap, which the barrier for electrons subtracts, is unchecked, as are the density, the permittivity and the bonds.", "properties": {}}, "known_limit": "Where our DFT code holds a lanthanide's 4f shell in the core, it uses pslibrary's PAW files with an added f projector. That projector was set by agreement with VASP, so a repeat in VASP isn't wholly independent.", "caveats": ["The learned potential treated Er as Y. DFT has Er with its 4f shell in the core, so the edges leave out any 4f levels.", "By our own rule, a cell is partly crystallised if its cations' strongest Bragg peak is over half a perfect crystal's. Glassy ones have 0.15 to 0.4 of it, and some lie between.", "The hybrid's gaps of these glasses can miss those of real films by about 2 eV either way. Silica's is 9.9 eV against a measured 8.9 (Afanas'ev and Stesmans, 2000)."], "quench_ps": 14.4, "partly_crystallised": false, "density_g_cm3": 4.51, "optical_permittivity_zz": 4.707, "gap_ev": {"r2scan": 2.928, "hse06": 3.937, "dielectric_dependent_pbe0": 4.369, "dielectric_dependent_pbe0_with_vibrations": 4.376}, "cations": {"Er": {"anions_around": 6.286, "median_bond_angstrom": 2.248}, "Ti": {"anions_around": 5.267, "median_bond_angstrom": 1.94}}, "largest_force_left_ev_angstrom": 0.052, "structure_from_learned_potential": {"lattice_angstrom": [[11.09, 0.0, 0.0], [0.0, 11.09, 0.0], [0.0, 0.0, 11.09]], "sites_fractional": [["O", 0.6474, 0.1707, 0.7346], ["Ti", 0.5303, 0.2299, 0.3768], ["Ti", 0.6343, 0.7988, 0.5171], ["O", 0.7702, 0.4986, 0.575], ["Er", 0.845, 0.7796, 0.9758], ["O", 0.102, 0.1331, 0.6962], ["O", 0.2038, 0.7496, 0.3394], ["Er", 0.6251, 0.737, 0.2279], ["O", 0.9668, 0.7016, 0.1208], ["O", 0.001, 0.6593, 0.6098], ["Ti", 0.9326, 0.197, 0.3202], ["O", 0.6983, 0.677, 0.0448], ["N", 0.2061, 0.1931, 0.9708], ["O", 0.3336, 0.6559, 0.5032], ["Ti", 0.37, 0.6122, 0.0504], ["Ti", 0.9277, 0.6657, 0.2771], ["O", 0.2393, 0.4466, 0.3523], ["O", 0.5534, 0.6946, 0.4223], ["Ti", 0.9587, 0.0096, 0.1423], ["O", 0.4009, 0.894, 0.3631], ["O", 0.0262, 0.893, 0.6747], ["Ti", 0.5765, 0.2406, 0.8753], ["O", 0.2191, 0.0092, 0.8361], ["O", 0.707, 0.583, 0.7967], ["N", 0.7153, 0.9723, 0.5957], ["O", 0.4214, 0.1787, 0.8045], ["O", 0.5709, 0.8959, 0.1101], ["O", 0.8223, 0.9228, 0.123], ["O", 0.9976, 0.0223, 0.9799], ["O", 0.777, 0.637, 0.294], ["Ti", 0.0836, 0.1136, 0.8728], ["Ti", 0.304, 0.492, 0.7638], ["Ti", 0.8252, 0.8833, 0.7127], ["O", 0.1842, 0.9711, 0.472], ["O", 0.0832, 0.7568, 0.9151], ["O", 0.0496, 0.4019, 0.0743], ["O", 0.4278, 0.6698, 0.2124], ["Ti", 0.8447, 0.5979, 0.6953], ["O", 0.2084, 0.61, 0.6953], ["Ti", 0.3682, 0.7359, 0.3546], ["O", 0.68, 0.8842, 0.3699], ["O", 0.3505, 0.9955, 0.0673], ["O", 0.6235, 0.3279, 0.4943], ["O", 0.5112, 0.3525, 0.2627], ["O", 0.276, 0.3704, 0.1278], ["Ti", 0.6435, 0.5473, 0.9561], ["Er", 0.6754, 0.0676, 0.1102], ["O", 0.941, 0.4854, 0.7731], ["Ti", 0.1403, 0.4639, 0.2036], ["Ti", 0.6852, 0.0366, 0.434], ["Ti", 0.2299, 0.2821, 0.377], ["O", 0.4948, 0.8286, 0.6178], ["Ti", 0.0973, 0.8901, 0.3454], ["Ti", 0.0171, 0.3573, 0.7029], ["N", 0.5291, 0.0829, 0.486], ["Ti", 0.7898, 0.3508, 0.4972], ["O", 0.4989, 0.4854, 0.056], ["O", 0.7563, 0.7404, 0.6085], ["Ti", 0.7902, 0.1304, 0.6539], ["Ti", 0.3632, 0.7244, 0.6489], ["N", 0.877, 0.163, 0.1674], ["N", 0.3633, 0.1747, 0.3457], ["O", 0.8148, 0.1521, 0.4666], ["O", 0.1931, 0.6, 0.1275], ["Ti", 0.168, 0.3513, 0.9551], ["Ti", 0.4437, 0.8665, 0.0106], ["O", 0.9025, 0.7369, 0.7893], ["O", 0.4433, 0.6064, 0.7302], ["Er", 0.8729, 0.3075, 0.02], ["O", 0.219, 0.2535, 0.5308], ["O", 0.75, 0.4516, 0.0158], ["Ti", 0.172, 0.9895, 0.6501], ["Er", 0.139, 0.5744, 0.4864], ["O", 0.4836, 0.211, 0.0278], ["Er", 0.5202, 0.0182, 0.6932], ["Ti", 0.2976, 0.2514, 0.6821], ["Ti", 0.3638, 0.038, 0.4445], ["O", 0.0855, 0.2632, 0.2981], ["O", 0.0481, 0.4175, 0.5619], ["O", 0.9954, 0.0316, 0.3179], ["O", 0.0304, 0.539, 0.3119], ["Ti", 0.3364, 0.0842, 0.9341], ["O", 0.2904, 0.4985, 0.9324], ["O", 0.464, 0.9535, 0.8749], ["Ti", 0.4396, 0.3449, 0.1209], ["O", 0.9746, 0.7914, 0.3797], ["N", 0.1889, 0.358, 0.7739], ["O", 0.2942, 0.7746, 0.0391], ["O", 0.7109, 0.1947, 0.9647], ["Er", 0.5774, 0.4732, 0.6576], ["O", 0.3329, 0.0614, 0.6186], ["O", 0.5775, 0.3954, 0.8421], ["O", 0.8587, 0.3497, 0.3542], ["O", 0.2388, 0.8283, 0.6921], ["Ti", 0.1313, 0.7546, 0.0679], ["O", 0.6401, 0.139, 0.2901], ["O", 0.1, 0.8951, 0.1696], ["Ti", 0.0765, 0.7435, 0.732], ["O", 0.0051, 0.2695, 0.8792], ["O", 0.8637, 0.2848, 0.6447], ["O", 0.4784, 0.6929, 0.9632], ["O", 0.8817, 0.0501, 0.7503], ["O", 0.7375, 0.8884, 0.8424], ["N", 0.3916, 0.3815, 0.659]]}, "structure_after_r2scan": {"lattice_angstrom": [[10.893, -0.192, -0.004], [-0.192, 11.364, -0.247], [-0.004, -0.247, 10.908]], "sites_fractional": [["O", 0.6486, 0.1677, 0.7368], ["Ti", 0.5354, 0.2225, 0.3667], ["Ti", 0.6366, 0.8059, 0.5219], ["O", 0.7699, 0.4984, 0.5692], ["Er", 0.853, 0.7744, 0.9794], ["O", 0.1062, 0.1237, 0.693], ["O", 0.1964, 0.754, 0.3246], ["Er", 0.627, 0.7423, 0.2267], ["O", 0.9613, 0.6933, 0.1273], ["O", 0.0023, 0.6594, 0.6069], ["Ti", 0.9382, 0.1917, 0.3184], ["O", 0.6983, 0.6778, 0.0419], ["N", 0.2014, 0.1978, 0.9689], ["O", 0.3214, 0.668, 0.4981], ["Ti", 0.3725, 0.6208, 0.0447], ["Ti", 0.9223, 0.6606, 0.2848], ["O", 0.2418, 0.4474, 0.3601], ["O", 0.5437, 0.7115, 0.4166], ["Ti", 0.9659, 0.0066, 0.1383], ["O", 0.3969, 0.9004, 0.3561], ["O", 0.0241, 0.8903, 0.6851], ["Ti", 0.5736, 0.2412, 0.8761], ["O", 0.2177, 0.0112, 0.8388], ["O", 0.7069, 0.5785, 0.7948], ["N", 0.7131, 0.971, 0.5991], ["O", 0.4192, 0.1778, 0.8007], ["O", 0.5687, 0.8944, 0.1121], ["O", 0.8263, 0.9164, 0.1232], ["O", 0.999, 0.0145, 0.9734], ["O", 0.7672, 0.6332, 0.2938], ["Ti", 0.0763, 0.1119, 0.8666], ["Ti", 0.304, 0.4889, 0.7597], ["Ti", 0.831, 0.8876, 0.7201], ["O", 0.1816, 0.9633, 0.4744], ["O", 0.0818, 0.7454, 0.9209], ["O", 0.0477, 0.3996, 0.079], ["O", 0.4312, 0.6753, 0.2083], ["Ti", 0.8435, 0.6017, 0.6919], ["O", 0.2097, 0.6082, 0.6996], ["Ti", 0.3653, 0.7448, 0.3498], ["O", 0.6861, 0.8832, 0.368], ["O", 0.3465, 0.0023, 0.0696], ["O", 0.6244, 0.3212, 0.4953], ["O", 0.5176, 0.3497, 0.2634], ["O", 0.2775, 0.3767, 0.1299], ["Ti", 0.6543, 0.5389, 0.9588], ["Er", 0.6879, 0.0532, 0.0995], ["O", 0.9428, 0.4991, 0.7764], ["Ti", 0.1425, 0.4656, 0.209], ["Ti", 0.6853, 0.0341, 0.4292], ["Ti", 0.2351, 0.2843, 0.3749], ["O", 0.493, 0.8319, 0.625], ["Ti", 0.093, 0.8867, 0.3436], ["Ti", 0.0084, 0.3681, 0.7092], ["N", 0.5305, 0.0839, 0.4826], ["Ti", 0.7931, 0.3473, 0.4992], ["O", 0.5064, 0.5002, 0.0592], ["O", 0.7546, 0.7434, 0.6116], ["Ti", 0.7925, 0.1277, 0.655], ["Ti", 0.3644, 0.7202, 0.6505], ["N", 0.8815, 0.1547, 0.1622], ["N", 0.3649, 0.1738, 0.3422], ["O", 0.8181, 0.1477, 0.4679], ["O", 0.1953, 0.5954, 0.1258], ["Ti", 0.1661, 0.3501, 0.9552], ["Ti", 0.4397, 0.8757, 0.0096], ["O", 0.9008, 0.7399, 0.789], ["O", 0.4479, 0.5975, 0.711], ["Er", 0.872, 0.3034, 0.028], ["O", 0.2116, 0.2432, 0.5252], ["O", 0.7648, 0.4527, 0.017], ["Ti", 0.1737, 0.9818, 0.6529], ["Er", 0.1374, 0.5653, 0.4933], ["O", 0.4668, 0.2273, 0.0227], ["Er", 0.5153, 0.0215, 0.6918], ["Ti", 0.2918, 0.2473, 0.6798], ["Ti", 0.3613, 0.0417, 0.4407], ["O", 0.091, 0.2662, 0.2901], ["O", 0.0412, 0.4144, 0.561], ["O", 0.004, 0.0359, 0.3156], ["O", 0.0308, 0.5412, 0.3188], ["Ti", 0.3358, 0.0924, 0.9407], ["O", 0.2984, 0.4961, 0.9297], ["O", 0.4747, 0.9702, 0.8817], ["Ti", 0.4434, 0.3603, 0.1206], ["O", 0.9618, 0.7978, 0.379], ["N", 0.1835, 0.3582, 0.7706], ["O", 0.2934, 0.7795, 0.0527], ["O", 0.7027, 0.1968, 0.9757], ["Er", 0.5796, 0.4633, 0.6589], ["O", 0.3329, 0.0609, 0.617], ["O", 0.5815, 0.3923, 0.8428], ["O", 0.8594, 0.3385, 0.3521], ["O", 0.2385, 0.8248, 0.6977], ["Ti", 0.1309, 0.7455, 0.0784], ["O", 0.6437, 0.1265, 0.2807], ["O", 0.0954, 0.8917, 0.1655], ["Ti", 0.0787, 0.7423, 0.7376], ["O", 0.9989, 0.2688, 0.8789], ["O", 0.8559, 0.2876, 0.6521], ["O", 0.4663, 0.7056, 0.9482], ["O", 0.887, 0.0568, 0.7536], ["O", 0.7533, 0.895, 0.8588], ["N", 0.3904, 0.3739, 0.6567]]}, "run_times": ["r²SCAN and HSE06 on the channel in our DFT code, 2 runs (3 to 12 atoms): 8 to 30 s each on 16 vCPUs (AMD EPYC, Intel Xeon).", "melt and quench of the film with PET-MAD, 16 runs (127 atoms): 792 to 2,170 s each on 4 vCPUs (AMD EPYC, Intel Xeon).", "relaxation of the sheet on the film with PET-MAD and D3, 16 runs (163 atoms): 271 to 661 s each on 4 vCPUs (AMD EPYC, Intel Xeon).", "r²SCAN+rVV10 relaxation of the stack in our DFT code, 16 runs (163 atoms): 82 to 175 s each on 16 vCPUs (AMD EPYC).", "melt, quench and vibrations of the glass with PET-MAD, on its energy's gradient, 6 runs (104 atoms): 3,443 to 3,626 s each on 4 vCPUs (AMD EPYC).", "r²SCAN relaxation of the glass in our DFT code, 6 runs (104 atoms): 178 to 545 s each on 16 vCPUs (AMD EPYC, Intel Xeon).", "levels of the glass in our DFT code, once with HSE06 and twice with dielectric-dependent PBE0, 6 runs (104 atoms): 314 to 826 s each on 16 vCPUs (AMD EPYC, Intel Xeon)."]}